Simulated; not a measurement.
{"formula": "NbIrSe4", "space_group": "Pmn2_1", "property": "relaxed structure and formation energy", "method": {"name": "r²SCAN+rVV10", "program": "dft", "known_error": "On layered crystals in our tests, it missed measured formation enthalpies by 0.08 eV per atom and volumes by 1.9% on average. Its competing phases and elements may have used any of our builds. Put on one zero, their energies agreed within 0.13 meV per atom in nine of ten, but about one magnetic run in fifty ended in another state."}, "notes": ["A learned potential took the relaxation's first steps, and DFT finished it. No distortion of lower symmetry was looked for, except any that an order of spins or orbitals brings, so the crystal may be unstable against one.", "The values with spin–orbit coupling rest on a further run, with no atom moved. All the others leave it out.", "The hull is built from a list of measured and predicted phases of these elements, in the same method. Most of those were relaxed by a learned potential and then loosely by DFT, which in a few left the potential's cell as it was.", "In our tests the cohesive energies of 22 transition metals missed by 0.4 eV per atom on average, and a compound carries its elements' errors in proportion.", "A label such as Ir1 counts that element's sites, in the structure's order.", "The formation energy is relative to fcc Ir, bcc Nb and trigonal Se.", "Our list of phases has no other structure of this formula, so none was compared.", "Its band edges weren't searched for again with spin–orbit coupling, so its gap with that may be too wide. Its two gaps alone don't show whether spin–orbit coupling has inverted the bands."], "caution": "Some of these results are doubtful; see the notes after them.", "values": {"formation_energy_eV_per_atom": -0.757, "energy_above_hull_meV_per_atom": 0, "cohesive_energy_eV_per_atom": 4.95, "band_gap_eV": 0.17, "gap_is_direct": false, "least_direct_gap_eV": 0.21, "density_g_per_cm3": 7.61, "volume_Å3_per_atom": 21.85, "magnetic_order": "none", "formation_energy_with_spin_orbit_eV_per_atom": -0.753, "band_gap_with_spin_orbit_eV": 0.13, "least_direct_gap_with_spin_orbit_eV": 0.13, "dimensions_of_bonding": 2, "is_polar": true, "nearest_neighbours_Å": {"Nb–Se": 2.46, "Ir–Se": 2.5}, "neighbours": {"Ir1 and Ir2": "6 Se at 2.50 to 2.53 Å and 2 Nb at 2.96 to 2.97 Å [IrSe₆ octahedron, angles 82 to 108°]", "Nb1 and Nb2": "6 Se at 2.46 to 2.73 Å and 2 Ir at 2.96 to 2.97 Å [NbSe₆ octahedron, uneven bonds, angles 80 to 108°; more Se from 3.67 Å]", "Se1 and Se7": "3 Ir at 2.50 to 2.52 Å", "Se2 and Se4": "1 Ir at 2.51 Å and 2 Nb at 2.57 Å", "Se3 and Se5": "3 Nb at 2.64 to 2.73 Å", "Se6 and Se8": "1 Nb at 2.46 Å and 2 Ir at 2.53 Å"}, "shortest_distances_of_other_pairs_Å": {"Ir–Ir": 3.6, "Nb–Nb": 3.6}, "lowest_mixture_of_other_formulas": [{"formula": "IrSe2", "space_group": "Pnma", "share_of_atoms": 0.5, "formation_energy_eV_per_atom": -0.414, "structure_is_from": "the Materials Project"}, {"formula": "NbSe2", "space_group": "P6_3/mmc", "share_of_atoms": 0.5, "formation_energy_eV_per_atom": -1.009, "structure_is_from": "the Materials Project"}], "energy_above_that_mixture_meV_per_atom": -46}, "structure": {"cell": {"a": 3.604, "b": 11.713, "c": 12.421}, "sites": [["Ir", "2a", 0, 0.0339, 0], ["Ir", "2a", 0, 0.2488, 0.4941], ["Nb", "2a", 0, 0.551, 1.003], ["Nb", "2a", 0, 0.7647, 0.4936], ["Se", "2a", 0, 0.0619, 0.3939], ["Se", "2a", 0, 0.1824, 0.8548], ["Se", "2a", 0, 0.3468, 0.1094], ["Se", "2a", 0, 0.3952, 0.6417], ["Se", "2a", 0, 0.5607, 0.3888], ["Se", "2a", 0, 0.6966, 0.8603], ["Se", "2a", 0, 0.8472, 0.0996], ["Se", "2a", 0, 0.9131, 0.634]], "relaxed_in": "r²SCAN+rVV10", "before_relaxation": {"source": "a guess, made by putting other elements into another crystal's structure, and relaxing or resizing it with learned potentials", "space_group": "Pmn2_1", "cell": {"a": 3.604, "b": 11.922, "c": 13.492}, "sites": [["Ir", "2a", 0, 0.0343, 0], ["Ir", "2a", 0, 0.2562, 0.485], ["Nb", "2a", 0, 0.5456, 0.9918], ["Nb", "2a", 0, 0.7676, 0.4947], ["Se", "2a", 0, 0.0637, 0.4018], ["Se", "2a", 0, 0.1798, 0.8668], ["Se", "2a", 0, 0.3466, 0.0964], ["Se", "2a", 0, 0.4007, 0.6194], ["Se", "2a", 0, 0.5686, 0.3903], ["Se", "2a", 0, 0.6901, 0.8607], ["Se", "2a", 0, 0.8421, 0.0835], ["Se", "2a", 0, 0.9131, 0.625]]}}, "notes_on_the_results": {"notes": ["With a gap as narrow as this crystal's, r²SCAN+rVV10 can put the wrong valley lowest, as it does in Ge.", "Through its 6 Se, each Ir shares edges with 4 Ir and 2 Nb. Through its 6 Se, each Nb shares edges with 2 Ir and 4 Nb.", "The strongest bonds, judged by their lengths, form layers, and the shortest contact between those is Se–Se at 3.60 Å.", "No moments survive from a start with parallel spins.", "The band gap is indirect, from a point near k = (0.06, 0.5, 0) to Γ. At their nearest, the two edges' k-points lie 0.29 Å⁻¹ apart. The least direct gap lies at Γ. Here k is in the reciprocal axes of the conventional cell.", "In r²SCAN+rVV10, a gap as narrow as this crystal's is often half the real one, or less."]}, "run_times": {"relaxation_and_ground_state": ["The learned potential PET-MAD, first guess at the structure, which DFT may not use (24 atoms): 12 s on 4 vCPUs (Intel Xeon).", "r²SCAN+rVV10 single point, 3 runs (24 atoms): from 18 s (24 k-points, spin-polarised, light settings) to 24 s (96 k-points) on 16 vCPUs (AMD EPYC), summing to 62 s.", "r²SCAN+rVV10 single point, 2 runs (24 atoms, 24 k-points): 22 s (light settings) and 31 s on 4 vCPUs (AMD EPYC).", "r²SCAN+rVV10 relaxation, 2 runs (24 atoms): 28 s (90 k-points, 2 steps) and 45 s (40 k-points, 8 steps) on 16 vCPUs (AMD EPYC).", "r²SCAN+rVV10 single point with band energies, 3 runs (24 atoms, 60 k-points): from 28 s (bands at 21 k-points) to 60 s (bands at 88 k-points) on 16 vCPUs (AMD EPYC), summing to 1.9 min.", "r²SCAN+rVV10+SOC single point with band energies (24 atoms, 24 k-points, bands at 15 k-points): 83 s on 16 vCPUs (AMD EPYC).", "Together these used 93 vCPU-minutes."]}}